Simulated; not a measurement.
{"formula": "Ba4SbOTe", "space_group": "Cmcm", "property": "relaxed structure and formation energy", "method": {"name": "r²SCAN+rVV10", "program": "dft"}, "notes": ["A learned potential took the relaxation's first steps, and DFT finished it. No distortion of lower symmetry was looked for, except any that an order of spins or orbitals brings, so the crystal may be unstable against one.", "The values with spin–orbit coupling rest on a further run, with no atom moved. All the others leave it out.", "The hull is built from a list of measured and predicted phases of these elements, in the same method. Most of those were relaxed by a learned potential and then loosely by DFT, which in a few left the potential's cell as it was.", "The states at the Fermi level are averaged over about 0.1 eV.", "A label such as Ba1 counts that element's sites, in the structure's order.", "Our list of phases has no other structure of this formula, so none was compared."], "values": {"formation_energy_eV_per_atom": -1.863, "energy_above_hull_meV_per_atom": 66, "cohesive_energy_eV_per_atom": 4.3, "band_gap_eV": 0.0, "states_at_fermi_level_per_eV_per_atom": 0.69, "unenhanced_sommerfeld_coefficient_mJ_per_K2_per_mol_of_atoms": 1.63, "density_g_per_cm3": 5.43, "volume_Å3_per_atom": 35.6, "magnetic_order": "none", "formation_energy_with_spin_orbit_eV_per_atom": -1.862, "band_gap_with_spin_orbit_eV": 0.0, "states_at_fermi_level_with_spin_orbit_per_eV_per_atom": 0.69, "dimensions_of_bonding": 3, "is_polar": false, "nearest_neighbours_Å": {"Ba–O": 2.61, "Ba–Sb": 3.4, "Ba–Te": 3.66}, "neighbours": {"Ba1": "3 Sb (1 at 3.40 and 2 at 3.74 Å) and 2 Te at 3.75 Å", "Ba2": "1 O at 2.61 Å, 3 Te (1 at 3.66 and 2 at 3.67 Å) and 2 Sb at 3.70 Å", "Ba3": "2 O at 2.63 Å (180° apart), 2 Sb at 3.63 Å, 4 Ba (2 at 3.64 and 2 at 3.66 Å) and 2 Te at 3.66 Å", "Sb": "9 Ba at 3.40 to 3.74 Å", "O": "5 Ba (1 at 2.61 and 4 at 2.63 Å) [OBa₅ square pyramid]", "Te": "9 Ba (5 at 3.66, 2 at 3.67 and 2 at 3.75 Å)"}, "lowest_mixture_of_other_formulas": [{"formula": "Ba2OTe", "space_group": "P4/nmm", "share_of_atoms": 0.429, "formation_energy_eV_per_atom": -2.519, "structure_is_from": "the Materials Project"}, {"formula": "Ba4Sb2Te", "space_group": "I-42d", "share_of_atoms": 0.25, "formation_energy_eV_per_atom": -1.582, "structure_is_from": "our own calculations"}, {"formula": "Ba4Sb2O", "space_group": "I4mm", "share_of_atoms": 0.25, "formation_energy_eV_per_atom": -1.814, "structure_is_by_analogy": true}, {"formula": "Ba", "share_of_atoms": 0.071}], "energy_above_that_mixture_meV_per_atom": 66}, "structure": {"cell": {"a": 7.323, "b": 18.718, "c": 7.272}, "sites": [["Ba", "4c", 0, 0.0679, 0.25], ["Ba", "4c", 0, 0.4158, 0.25], ["Ba", "8d", 0.25, 0.25, 0], ["Sb", "4c", 0, 0.8863, 0.25], ["O", "4c", 0, 0.2762, 0.25], ["Te", "4c", 0, 0.6114, 0.25]], "relaxed_in": "r²SCAN+rVV10", "before_relaxation": {"source": "a calculated one from the Alexandria database", "space_group": "Cmcm", "cell": {"a": 7.457, "b": 18.975, "c": 7.39}, "sites": [["Ba", "4c", 0, 0.0664, 0.25], ["Ba", "4c", 0, 0.4157, 0.25], ["Ba", "8d", 0.25, 0.25, 0], ["Sb", "4c", 0, 0.8857, 0.25], ["O", "4c", 0, 0.2781, 0.25], ["Te", "4c", 0, 0.6125, 0.25]]}}, "notes_on_the_results": {"notes": ["Through its 2 Te, Ba1 shares corners with 16 Ba (Ba–Te–Ba 70 to 155°). Through its 1 O and 3 Te, Ba2 shares edges with 6 Ba, and corners with 16 Ba (Ba–Te–Ba 77 to 164°). Through its 2 O and 2 Te, Ba3 shares edges with 6 Ba, and corners with 12 Ba (Ba–Te/O–Ba 70 to 159°). That count leaves out Sb.", "The formation energy is relative to bcc Ba, rhombohedral Sb, O₂ molecules and trigonal Te.", "No moments survive from a start with parallel spins."], "on_the_method": {"known_error": "On compounds with a large volume per atom in our tests, it missed measured formation enthalpies by 0.06 eV per atom and volumes by 1.7% on average. Its competing phases and elements may have used any of our builds. Put on one zero, their energies agreed within 0.13 meV per atom in nine of ten, but about one magnetic run in fifty ended in another state."}}, "run_times": {"relaxation_and_ground_state": ["The learned potential PET-MAD, first guess at the structure, which DFT may not use (14 atoms): 10 s on 4 vCPUs (Intel Xeon).", "r²SCAN+rVV10 single point, 2 runs (14 atoms): 27 s (3×3×3 k-mesh, spin-polarised) and 30 s (64 k-points, light settings) on 4 vCPUs (AMD EPYC).", "r²SCAN+rVV10 single point (14 atoms, 64 k-points, spin-polarised, light settings): 8 s on 16 vCPUs (AMD EPYC).", "r²SCAN+rVV10 relaxation, 2 runs (14 atoms): 20 s (72 k-points, 7 steps) and 25 s (200 k-points, 5 steps) on 16 vCPUs (AMD EPYC).", "r²SCAN+rVV10 single point with band energies (14 atoms, 120 k-points, bands at 104 k-points): 17 s on 16 vCPUs (AMD EPYC).", "r²SCAN+rVV10 single point with density of states (14 atoms, 36 k-points, 288-point k-mesh for the density of states): 14 s on 16 vCPUs (AMD EPYC).", "r²SCAN+rVV10+SOC single point with density of states (14 atoms, 36 k-points, 288-point k-mesh for the density of states): 39 s on 16 vCPUs (AMD EPYC).", "Together these used 37 vCPU-minutes."]}}